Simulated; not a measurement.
{"material": "amorphous Ge₃₀P₁₀Se₆₀", "nominal_atomic_percent": {"Ge": 30.0, "P": 10.0, "Se": 60.0}, "how_its_cells_were_made": "A learned potential (a NEP) cooled 6 melts of about 100 atoms (starting temperature 1200 K) at 0.7 K/ps, under 0.3 GPa, and another, PET-MAD, annealed them. VASP, in r²SCAN+rVV10 without spin, then relaxed each glass's atoms and volume at 0 K. The melts were cooled under a load, which was chosen to bring six trial glasses near their measured densities. So fast a quench leaves more disorder than a real glass has, and the composition may really crystallise or unmix.", "cell": "Number 5 of 6. One cell's values scatter about the glass's.", "atoms_in_the_cell": {"Ge": 30, "P": 10, "Se": 60}, "structure": {"method": "A learned potential's quench, last relaxed in r²SCAN+rVV10 by our DFT code.", "cubic_cell_side_angstrom": 14.224, "positions_angstrom": {"Ge": [[7.59, 2.28, 3.33], [7.51, 5.66, 4.78], [10.91, 2.23, 12.04], [4.14, 0.26, 3.3], [3.45, 2.89, 10.3], [11.13, 10.11, 9.0], [4.74, 13.91, 7.7], [0.66, 10.18, 2.95], [4.45, 10.77, 2.38], [13.69, 2.19, 2.13], [6.18, 13.37, 4.38], [12.5, 4.38, 4.04], [5.41, 5.81, 10.66], [3.21, 12.16, 9.64], [4.8, 3.15, 0.61], [9.13, 6.46, 9.87], [3.27, 8.75, 7.78], [12.07, 11.37, 1.16], [3.24, 7.01, 12.7], [11.07, 7.4, 4.85], [9.8, 10.67, 12.39], [1.82, 9.73, 11.18], [12.54, 7.62, 1.63], [7.27, 11.88, 13.36], [7.73, 1.21, 14.09], [1.36, 2.16, 13.11], [13.21, 13.14, 4.01], [14.17, 8.18, 8.13], [11.57, 13.23, 7.42], [11.27, 5.63, 12.69]], "P": [[3.03, 6.2, 10.4], [6.0, 8.02, 3.37], [0.86, 4.46, 12.56], [1.73, 4.46, 10.53], [12.46, 0.49, 11.52], [4.52, 1.81, 6.73], [2.93, 6.43, 8.13], [4.43, 7.34, 4.97], [12.03, 2.29, 8.53], [10.93, 3.55, 10.01]], "Se": [[2.14, 8.98, 13.39], [3.96, 9.73, 9.95], [11.87, 8.25, 7.68], [2.85, 2.69, 8.0], [0.83, 6.07, 7.43], [8.3, 9.82, 13.99], [2.9, 0.96, 5.34], [11.63, 2.3, 3.61], [12.67, 11.88, 9.07], [11.59, 12.04, 13.16], [3.92, 12.38, 0.7], [11.7, 3.58, 13.82], [9.0, 6.09, 12.42], [12.23, 5.33, 10.45], [2.46, 2.11, 0.97], [0.12, 8.24, 10.51], [13.81, 0.54, 13.36], [11.0, 9.39, 1.91], [4.95, 11.42, 13.06], [2.7, 10.86, 3.99], [11.11, 5.94, 2.59], [0.45, 7.8, 2.73], [1.45, 12.04, 11.24], [10.69, 8.97, 11.01], [5.11, 9.1, 6.37], [1.28, 9.84, 7.12], [6.54, 11.19, 3.4], [8.33, 0.2, 4.11], [11.31, 13.15, 2.55], [0.74, 0.08, 3.04], [9.1, 10.81, 8.02], [8.67, 7.47, 5.67], [2.68, 1.02, 11.5], [13.11, 0.12, 6.07], [5.15, 13.42, 10.05], [0.2, 11.24, 0.88], [6.84, 6.09, 2.52], [10.13, 11.82, 6.16], [8.29, 12.07, 11.2], [6.44, 12.68, 6.69], [13.38, 10.85, 4.64], [10.36, 0.71, 8.64], [5.45, 1.1, 13.64], [5.34, 5.47, 5.81], [12.94, 7.16, 13.55], [2.49, 5.18, 14.0], [4.64, 8.52, 1.59], [5.22, 2.53, 3.2], [5.68, 3.46, 10.83], [11.92, 5.36, 6.09], [8.14, 13.3, 0.83], [13.71, 1.59, 9.91], [6.75, 6.89, 9.11], [8.64, 3.63, 4.99], [9.0, 4.0, 9.1], [8.53, 2.95, 1.26], [5.59, 7.04, 12.73], [0.46, 4.22, 3.31], [2.57, 12.87, 7.51], [8.62, 1.65, 11.94]]}}, "density": {"method": "The volume that VASP's r²SCAN+rVV10 gave after the learned potential's quench.", "known_error": "It was about 4% under the measured density in 32 chalcogenide glasses and films.", "g_per_cm3": 4.17}, "thermal_conductivity": {"method": "Calculated by the harmonic theory of Allen and Feldman, in r²SCAN+rVV10 without spin, by our plane-wave PAW DFT code. That relaxed the cell's atoms again at its volume, to 0.003 eV/Å, and found its force constants by perturbation theory, at 300 eV and Γ. They were interpolated to 4×4×4 wavevectors, with the long-ranged forces of the Born charges. A mode's diffusivity sums its couplings to the others by the heat flux, and we gave that sum's delta function a Gaussian's standard deviation of 0.44 meV, which is four spacings of the lower half of the modes. The modes have Bose–Einstein statistics, and the structure is frozen at every temperature. Anharmonicity, the long free paths of sound waves, any electrons' heat and a film's interfaces are left out.", "known_error": "It usually reads low, and it failed its check on changes. For about 35 chalcogenide glasses and films at room temperature, it gave a median of about 0.75 of the measured value, and 0.6 to 1.15 for eight in ten. Most bulk selenides read about 0.7, as did Ge₂Sb₂Te₅, the best-measured film, while one laboratory's films and two Te-rich glasses mostly read high. It followed the changes among bulk Ge–Ga–Se glasses, but among like tellurides it did worse than assuming none. Other temperatures are unchecked, and many such glasses soften or crystallise below 600 K.", "at_300_k_w_per_m_k": 0.152, "along_x_y_and_z_at_300_k_w_per_m_k": [0.138, 0.174, 0.145], "by_temperature_w_per_m_k": {"100 K": 0.134, "150 K": 0.144, "200 K": 0.148, "250 K": 0.151, "300 K": 0.152, "400 K": 0.154, "500 K": 0.154, "600 K": 0.155}}, "dielectric_response": {"method": "Perturbation theory in r²SCAN+rVV10 by our DFT code, on one shifted k-point, with the ions' part from the harmonic modes at Γ. One soft mode can dominate that part in a cell.", "known_error": "These weren't checked against measurements, and defect levels in a quenched cell's gap can inflate them. In 99 chalcogenide cells the electronic constant was a median 6% above that of a method in VASP, and the static one 9%. In this cell, the program warned that the k-points may be too few for this response.", "electronic_dielectric_constant": 7.58, "static_dielectric_constant": 10.1, "mean_born_charges_e": {"Ge": 2.31, "P": 0.43, "Se": -1.23}}, "run_times": ["r²SCAN+rVV10 relaxation, perturbation theory with a field and Allen–Feldman sums in our DFT code (100 atoms): 836 s on 16 vCPUs (AMD EPYC)."]}